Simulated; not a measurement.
{"formula": "SrSeO3", "space_group": "Pnma", "property": "phonon spectrum", "method": {"name": "harmonic phonons by finite displacements in r²SCAN", "program": "Our DFT code for the forces and phonopy 4.13 for the interpolation, with our own scripts for the force constants and sums", "known_error": "In our tests of r²SCAN, 11 of 136 crystals with a measured structure had an imaginary mode, and in 7 crystals whose lowest mode was at 20i to 73i cm⁻¹, VASP's lay within 9 cm⁻¹ of it."}, "notes": ["The force constants are from frozen waves at 8 distinct wavevectors, on a superlattice that is at least 8 Å across.", "The LO–TO splitting is from Born charges and ε∞ found by perturbation theory in our DFT code with r²SCAN.", "The optical frequencies at Γ are without the shift of the longitudinal modes.", "The zone's boundary is listed only where a wave doubles the cell.", "The dispersion's lines are in the reciprocal axes of the conventional cell, and run from Γ up to the wave that doubles the primitive cell. A point with * is interpolated, which is least sure for the lowest branches, and can make a real mode imaginary. At ζ = 0 the longitudinal modes have their shift for that direction. On a superlattice under 10 Å across, a low mode with * can be off by half or more, as one was in our test of HfVGe.", "A negative frequency is an imaginary one.", "Wavevectors q are in the reciprocal axes of the conventional cell.", "The remaining notes are on the crystal's structure and ground state.", "The gap in r²SCAN is typically 20 to 30% too narrow, by our tests."], "caution": "Some of these results are doubtful; see the notes after them.", "values": {"has_imaginary_modes": true, "most_imaginary_frequency_cm-1": -17, "most_imaginary_at": "q = (1/2, 0, 1/2)", "highest_frequency_cm-1": 821, "optical_frequencies_at_gamma_cm-1": [43, 44, 58, 68, 73, 83, 86, 89, 92, 104, 110, 113, 120, 123, 127, 140, 141, 142, 156, 156, 160, 171, 175, 176, 176, 194, 194, 200, 209, 210, 224, 231, 240, 361, 364, 369, 371, 389, 393, 404, 406, 441, 456, 461, 476, 705, 710, 724, 734, 738, 742, 743, 746, 796, 808, 809, 817], "highest_longitudinal_frequency_at_gamma_cm-1": 821, "frequencies_at_zone_boundary_cm-1": {"q = (1/2, 0, 1/2)": [-17, -17, 66, 66, 88, 88, 95, 95, 100, 100, 109, 109, 122, 122, 136, 136, 139, 139, 149, 149, 151, 151, 154, 154, 167, 167, 180, 180, 182, 182, 190, 190, 207, 207, 216, 216, 362, 362, 374, 374, 408, 408, 408, 408, 464, 464, 469, 469, 722, 722, 726, 726, 748, 748, 774, 774, 813, 813, 813, 813], "q = (0, 0, 1/2)": [-16, -16, 67, 67, 87, 87, 100, 100, 102, 102, 109, 109, 115, 115, 137, 137, 139, 139, 149, 149, 149, 149, 156, 156, 162, 162, 184, 184, 187, 187, 189, 189, 202, 202, 219, 219, 362, 362, 374, 374, 404, 404, 412, 412, 463, 463, 469, 469, 722, 722, 727, 727, 747, 747, 775, 775, 812, 812, 813, 813], "q = (1/2, 0, 0)": [23, 23, 32, 32, 60, 60, 62, 62, 83, 83, 85, 85, 103, 103, 122, 122, 124, 124, 142, 142, 151, 151, 162, 162, 174, 174, 188, 188, 202, 202, 205, 205, 216, 216, 239, 239, 362, 362, 370, 370, 390, 390, 409, 409, 458, 458, 478, 478, 707, 707, 736, 736, 742, 742, 745, 745, 809, 809, 818, 818], "q = (0, 1/2, 1/2)": [56, 56, 59, 59, 87, 87, 89, 89, 99, 99, 112, 112, 131, 131, 135, 135, 138, 138, 145, 145, 156, 156, 163, 163, 175, 175, 177, 177, 184, 184, 194, 194, 221, 221, 224, 224, 381, 381, 382, 382, 404, 404, 407, 407, 451, 451, 452, 452, 740, 740, 747, 747, 756, 756, 759, 759, 808, 808, 808, 808], "q = (1/2, 1/2, 1/2)": [59, 59, 59, 59, 86, 86, 86, 86, 107, 107, 107, 107, 131, 131, 131, 131, 144, 144, 144, 144, 158, 158, 158, 158, 177, 177, 177, 177, 189, 189, 189, 189, 223, 223, 223, 223, 381, 381, 381, 381, 405, 405, 405, 405, 452, 452, 452, 452, 744, 744, 744, 744, 758, 758, 758, 758, 808, 808, 808, 808], "q = (0, 1/2, 0)": [60, 60, 76, 76, 80, 80, 92, 92, 98, 98, 99, 99, 109, 109, 114, 114, 127, 127, 137, 137, 148, 148, 156, 156, 184, 184, 189, 189, 220, 220, 225, 225, 235, 235, 235, 235, 366, 366, 366, 366, 388, 388, 396, 396, 447, 447, 452, 452, 724, 724, 726, 726, 774, 774, 787, 787, 796, 796, 804, 804], "q = (1/2, 1/2, 0)": [66, 66, 66, 66, 86, 86, 86, 86, 102, 102, 102, 102, 114, 114, 114, 114, 124, 124, 124, 124, 156, 156, 156, 156, 189, 189, 189, 189, 222, 222, 222, 222, 234, 234, 234, 234, 366, 366, 366, 366, 392, 392, 392, 392, 450, 450, 450, 450, 725, 725, 725, 725, 779, 779, 779, 779, 801, 801, 801, 801]}, "dispersion_cm-1": {"(ζ, 0, 0)": {"ζ = 0": [0, 0, 0, 43, 44, 58, 69, 73, 83, 86, 89, 91, 104, 110, 113, 120, 123, 127, 140, 142, 145, 156, 160, 171, 175, 176, 176, 194, 194, 200, 207, 209, 210, 224, 231, 244, 361, 364, 369, 371, 389, 393, 404, 414, 456, 461, 476, 480, 705, 710, 734, 738, 742, 743, 743, 746, 808, 809, 817, 818], "ζ = 1/4*": [12, 16, 29, 33, 49, 52, 69, 75, 81, 84, 86, 91, 96, 108, 116, 121, 125, 131, 138, 144, 144, 158, 158, 169, 172, 176, 180, 196, 196, 199, 207, 209, 211, 221, 234, 243, 361, 363, 370, 371, 389, 392, 406, 412, 456, 460, 477, 480, 706, 709, 735, 738, 742, 742, 744, 745, 808, 809, 817, 818], "ζ = 1/2": [23, 23, 32, 32, 60, 60, 62, 62, 83, 83, 85, 85, 103, 103, 122, 122, 124, 124, 142, 142, 151, 151, 162, 162, 174, 174, 188, 188, 202, 202, 205, 205, 216, 216, 239, 239, 362, 362, 370, 370, 390, 390, 409, 409, 458, 458, 478, 478, 707, 707, 736, 736, 742, 742, 745, 745, 809, 809, 818, 818]}, "(0, ζ, 0)": {"ζ = 0": [0, 0, 0, 43, 44, 58, 68, 83, 86, 89, 91, 104, 110, 113, 114, 120, 123, 127, 140, 141, 142, 156, 156, 160, 171, 175, 176, 182, 194, 200, 209, 210, 224, 231, 232, 240, 361, 364, 371, 381, 389, 393, 404, 406, 441, 456, 461, 476, 710, 724, 734, 738, 742, 743, 746, 794, 796, 808, 809, 817], "ζ = 1/4*": [31, 44, 57, 63, 74, 75, 77, 82, 88, 99, 100, 101, 108, 113, 114, 123, 128, 129, 131, 133, 144, 155, 155, 163, 168, 179, 187, 192, 204, 205, 212, 218, 233, 234, 238, 239, 362, 364, 369, 373, 392, 393, 397, 401, 443, 453, 456, 461, 712, 722, 737, 737, 757, 758, 758, 794, 796, 802, 804, 816], "ζ = 1/2": [60, 60, 76, 76, 80, 80, 92, 92, 98, 98, 99, 99, 109, 109, 114, 114, 127, 127, 137, 137, 148, 148, 156, 156, 184, 184, 189, 189, 220, 220, 225, 225, 235, 235, 235, 235, 366, 366, 366, 366, 388, 388, 396, 396, 447, 447, 452, 452, 724, 724, 726, 726, 774, 774, 787, 787, 796, 796, 804, 804]}, "(0, 0, ζ)": {"ζ = 0": [0, 0, 0, 43, 44, 58, 68, 73, 83, 86, 89, 91, 104, 110, 113, 120, 123, 127, 140, 141, 156, 156, 160, 171, 174, 175, 176, 176, 194, 194, 200, 209, 210, 224, 240, 247, 361, 364, 369, 371, 389, 404, 406, 408, 441, 456, 476, 482, 705, 710, 724, 734, 738, 743, 746, 796, 808, 809, 809, 821], "ζ = 1/4*": [37, 44, 46, 48, 67, 81, 83, 86, 87, 89, 104, 109, 110, 114, 120, 124, 134, 139, 143, 146, 146, 155, 157, 158, 164, 173, 176, 182, 183, 191, 192, 203, 205, 209, 227, 234, 360, 366, 369, 374, 397, 405, 409, 413, 449, 461, 468, 480, 711, 715, 731, 733, 735, 751, 761, 796, 801, 808, 814, 816], "ζ = 11/24*": [-17, -7, 65, 68, 81, 92, 96, 100, 101, 104, 107, 111, 111, 118, 134, 137, 139, 142, 147, 149, 150, 150, 155, 157, 161, 162, 182, 184, 186, 188, 188, 189, 202, 204, 219, 221, 362, 363, 373, 374, 403, 405, 412, 413, 462, 464, 468, 471, 720, 724, 725, 728, 745, 749, 772, 778, 811, 812, 814, 814], "ζ = 1/2": [-16, -16, 67, 67, 87, 87, 100, 100, 102, 102, 109, 109, 115, 115, 137, 137, 139, 139, 149, 149, 149, 149, 156, 156, 162, 162, 184, 184, 187, 187, 189, 189, 202, 202, 219, 219, 362, 362, 374, 374, 404, 404, 412, 412, 463, 463, 469, 469, 722, 722, 727, 727, 747, 747, 775, 775, 812, 812, 813, 813]}}, "density_of_states": {"bin_width_cm-1": 50, "percent_of_modes": [3, 13, 19, 16, 10, 0, 0, 9, 5, 6, 0, 0, 0, 0, 8, 6, 6], "percent_imaginary": 0.1}, "mean_frequency_cm-1": null, "zero_point_energy_meV_per_atom": null, "vibrational_entropy_J_per_K_mol_atoms": null, "isochoric_heat_capacity_J_per_K_mol_atoms": null}, "structure": {"cell": {"a": 12.519, "b": 5.475, "c": 4.467}, "sites": [["Sr", "4c", 0.1498, 0.25, 0.0279], ["Se", "4c", 0.421, 0.25, 0.9983], ["O", "4c", 0.4452, 0.25, 0.6241], ["O", "8d", 0.1647, 0.5103, 0.5331]], "relaxed_in": "r²SCAN", "starting_structure": "a calculated one from the Materials Project"}, "ground_state": {"method": "r²SCAN", "program": "our DFT code", "energy_above_hull_meV_per_atom": 0, "magnetic_order": "none"}, "notes_on_the_results": {"notes": ["There are imaginary modes at 2 of the 8 wavevectors that were calculated. The lowest calculated mode is 17i cm⁻¹ at q = (1/2, 0, 1/2). It has 63% of its kinetic energy on O, 21% on Se and 16% on Sr, and moves the atoms mostly along b. O moves furthest. So the crystal would probably distort at 0 K, unless zero-point motion prevents it. Heat can make such a structure stable, which harmonic phonons can't show.", "The sums over the modes don't count as values, since they need every mode to be real. With every imaginary mode taken as a real one of the same size, the sums over the zone give a mean frequency of 319 cm⁻¹, a zero-point energy of 59.3 meV per atom, and at 298 K an entropy of 25.6 and a heat capacity of 19.8 J/(K·mol of atoms). The lowest gap in the spectrum runs from 247 to 360 cm⁻¹."]}, "run_times": {"this_property": ["Our DFT code, r²SCAN single point (20 atoms, 64 k-points): 26 s on 4 vCPUs (AMD EPYC).", "Our DFT code, r²SCAN single point, 78 runs: from 9 s (20 atoms, 64 k-points) to 51 s (40 atoms, 32 k-points) on 16 vCPUs (AMD EPYC), summing to 36 min.", "Our DFT code, r²SCAN DFPT permittivity and Born charges with their ground state (20 atoms, 40 k-points, further k-points of its own for the field's response): 24 s on 16 vCPUs (AMD EPYC).", "phonopy, phonon spectrum and thermal properties from given force constants (20 atoms): 5 s on 4 vCPUs (AMD EPYC).", "phonopy, phonon density of states from given force constants (20 atoms): 3 s on 4 vCPUs (AMD EPYC).", "phonopy, phonon dispersion from given force constants (20 atoms): 2 s on 4 vCPUs (AMD EPYC).", "Together these used 9.7 vCPU-hours."]}}